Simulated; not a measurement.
{"formula": "BaScS2F", "space_group": "P4/mmm", "property": "Seebeck coefficient against doping and temperature", "of": {"carriers": "electrons"}, "method": {"name": "Boltzmann equation at a constant relaxation time, on r²SCAN's bands with spin–orbit coupling", "program": "The DFT code and BoltzTraP2 26.3.1", "known_error": "In our only tests with gaps over 1 eV in r²SCAN, on three oxides and TiCoSb, whose gaps reach 2.2 eV, it fell short of all 14 measured coefficients, typically by a third."}, "notes": ["BoltzTraP2 interpolated the bands from 175 k-points that symmetry leaves distinct, and misses further points near the edges by about 1 meV.", "Each mass is that of one parabolic band with as many electrons and the same conductivity or Seebeck coefficient.", "The values without an axis are for grains of all orientations side by side.", "While one sign of carrier conducts, the coefficient depends on how the relaxation time changes with energy, and not on its length. The second set of values has scattering in proportion to the density of states, which in doped crystals missed measurements by more, nearly always falling short, and sometimes had the wrong sign.", "The highest power factor is sought among the dopings of 10¹⁷ to 10²¹ per cm³ that give the coefficient the carriers' own sign, and leave the Fermi level within 0.5 eV of the gap.", "Doping only moves the Fermi level in the static crystal's bands, which is crude at 10²¹ per cm³. Phonon drag and polarons are left out, and whether the crystal can be so doped or so heated isn't calculated.", "The remaining notes are on the crystal's structure and ground state.", "The gap in r²SCAN is typically 20 to 30% too narrow, by our tests."], "caution": "Some of these results are doubtful; see the notes after them.", "values": {"net_doping_per_cm3": [1e+18, 1e+19, 1e+20, 1e+21], "seebeck_coefficient_microvolt_per_K": {"300 K": [-430, -238, -85, -24], "600 K": [-525, -329, -152, -46], "900 K": [-584, -387, -201, -68]}, "seebeck_coefficient_with_scattering_by_density_of_states_microvolt_per_K": {"300 K": [-376, -188, -50, -14], "600 K": [-467, -272, -99, -23], "900 K": [-520, -324, -140, -30]}, "seebeck_coefficient_by_axis_microvolt_per_K": {"a": {"300 K": [-430, -238, -85, -24], "600 K": [-525, -329, -152, -47], "900 K": [-585, -388, -202, -68]}, "c": {"300 K": [-429, -236, -82, -3], "600 K": [-518, -321, -140, -17], "900 K": [-566, -369, -180, -55]}}, "conductivity_over_relaxation_time_1e18_per_ohm_m_s": {"300 K": [0.067, 0.66, 6.1, 44], "600 K": [0.062, 0.62, 5.8, 44], "900 K": [0.057, 0.57, 5.5, 42]}, "conductivity_over_relaxation_time_by_axis_1e18_per_ohm_m_s": {"a": {"300 K": [0.096, 0.95, 8.7, 65], "600 K": [0.089, 0.88, 8.3, 64], "900 K": [0.083, 0.82, 7.9, 62]}, "c": {"300 K": [0.0093, 0.092, 0.83, 3.3], "600 K": [0.0084, 0.083, 0.76, 3.3], "900 K": [0.0073, 0.073, 0.67, 3.3]}}, "undoped_seebeck_coefficient_microvolt_per_K": {"900 K": -243}, "undoped_seebeck_coefficient_with_scattering_by_density_of_states_microvolt_per_K": {"900 K": -455}, "undoped_seebeck_coefficient_by_axis_microvolt_per_K": {"a": {"900 K": -249}, "c": {"900 K": -126}}, "undoped_conductivity_over_relaxation_time_1e18_per_ohm_m_s": {"900 K": 0.00023}, "undoped_conductivity_over_relaxation_time_by_axis_1e18_per_ohm_m_s": {"a": {"900 K": 0.00033}, "c": {"900 K": 3.2e-05}}, "undoped_carriers_of_each_sign_per_cm3": {"900 K": 2500000000000000.0}, "fermi_level_above_the_conduction_band_bottom_eV": {"300 K": [-0.06, 0.0, 0.12, 0.45], "600 K": [-0.18, -0.06, 0.1, 0.44], "900 K": [-0.33, -0.15, 0.06, 0.43]}, "conductivity_mass_in_electron_masses": {"300 K": [0.42, 0.43, 0.46, 0.63], "600 K": [0.46, 0.46, 0.48, 0.65], "900 K": [0.49, 0.49, 0.51, 0.67]}, "seebeck_mass_in_electron_masses": {"300 K": [0.61, 0.61, 0.64, 0.8], "600 K": [0.64, 0.64, 0.67, 0.78], "900 K": [0.67, 0.68, 0.7, 0.77]}, "highest_power_factor_over_relaxation_time_1e10_W_per_m_K2_s": {"300 K": 4.8, "600 K": 14, "900 K": 25}, "doping_at_that_power_factor_per_cm3": {"300 K": 4e+19, "600 K": 2e+20, "900 K": 3e+20}, "seebeck_coefficient_at_that_power_factor_microvolt_per_K": {"300 K": -132, "600 K": -123, "900 K": -130}, "gap_of_these_bands_eV": 1.63}, "structure": {"cell": {"a": 5.106, "c": 4.153}, "sites": [["Ba", "1a", 0, 0, 0], ["Sc", "1d", 0.5, 0.5, 0.5], ["S", "2e", 0, 0.5, 0.5], ["F", "1c", 0.5, 0.5, 0]], "relaxed_in": "r²SCAN", "starting_structure": "a calculated one from the Alexandria database"}, "ground_state": {"method": "r²SCAN", "program": "dft", "energy_above_hull_meV_per_atom": 0, "magnetic_order": "none"}, "notes_on_the_results": {"notes": ["The bands have a gap of 1.63 eV, against a gap of 1.63 eV without spin–orbit coupling.", "Within 0.3 eV of their bottom, the conduction bands have minima at Γ (one valley).", "The undoped values hang on the gap, and the coefficient above all on the assumption that electrons and holes have the same relaxation time. At 900 K they hold only for a perfect crystal, since a real one's defects can outnumber so few carriers. At 900 K the coefficient can be tens of μV/K off, since the sums count no state over 18 kT from the Fermi level. At 300 and 600 K the gap is too wide for the sums to give them."]}, "run_times": {"this_property": ["r²SCAN+SOC single point with band energies (5 atoms, 96 k-points, bands at 48 k-points): 10 s on 4 vCPUs (AMD EPYC).", "r²SCAN+SOC single point with band energies, 2 runs (5 atoms, 96 k-points): 6 s (bands at 96 k-points) and 8 s (bands at 71 k-points) on 16 vCPUs (AMD EPYC).", "BoltzTraP2, band interpolation and Boltzmann transport (5 atoms, 8 bands, 175 irreducible k-points): 5 s on 4 vCPUs (AMD EPYC).", "BoltzTraP2, band interpolation and search for valleys (5 atoms, 8 bands, 175 irreducible k-points): 3 s on 4 vCPUs (AMD EPYC).", "Together these used 4.9 vCPU-minutes."]}}